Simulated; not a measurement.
{"formula": "Ga2Al2Sb2O9", "space_group": "Pbam", "property": "relaxed structure and formation energy", "method": {"name": "r²SCAN", "program": "dft", "known_error": "On oxides and halides in our tests, it missed measured formation enthalpies by 0.07 eV per atom and volumes by 1% on average. Its competing phases and elements may have used any of our builds. Put on one zero, their energies agreed within 0.13 meV per atom in nine of ten, but about one magnetic run in fifty ended in another state."}, "notes": ["A learned potential took the relaxation's first steps, and DFT finished it. No distortion of lower symmetry was looked for, except any that an order of spins or orbitals brings, so the crystal may be unstable against one.", "The values with spin–orbit coupling rest on a further run, with no atom moved. All the others leave it out.", "The hull is built from a list of measured and predicted phases of these elements, in the same method. Most of those were relaxed by a learned potential and then loosely by DFT, which in a few left the potential's cell as it was.", "A label such as O1 counts that element's sites, in the structure's order.", "Our list of phases has no other structure of this formula, so none was compared.", "The gap in r²SCAN is typically 20 to 30% too narrow, by our tests."], "structure": {"cell": {"a": 7.917, "b": 8.019, "c": 5.738}, "sites": [["Ga", "4g", 0.155, 0.3372, 0], ["Al", "4e", 0, 0, 0.2419], ["Sb", "4h", 0.1801, 0.6673, 0.5], ["O", "2c", 0, 0.5, 0], ["O", "4g", 0.1234, 0.904, 0], ["O", "4h", 0.1365, 0.919, 0.5], ["O", "8i", 0.1399, 0.1956, 0.2581]], "relaxed_in": "r²SCAN", "before_relaxation": {"source": "a guess, made by putting other elements into another crystal's structure, and relaxing or resizing it with learned potentials", "space_group": "Pbam", "cell": {"a": 7.896, "b": 8.034, "c": 5.741}, "sites": [["Ga", "4g", 0.1552, 0.3373, 0], ["Al", "4e", 0, 0, 0.2421], ["Sb", "4h", 0.1784, 0.6673, 0.5], ["O", "2c", 0, 0.5, 0], ["O", "4g", 0.1231, 0.9041, 0], ["O", "4h", 0.1358, 0.9184, 0.5], ["O", "8i", 0.1405, 0.1953, 0.2577]]}}, "values": {"formation_energy_eV_per_atom": -2.281, "energy_above_hull_meV_per_atom": 0, "cohesive_energy_eV_per_atom": 5.18, "band_gap_eV": 3.22, "gap_is_direct": false, "least_direct_gap_eV": 3.31, "density_g_per_cm3": 5.3, "volume_Å3_per_atom": 12.14, "magnetic_order": "none", "formation_energy_with_spin_orbit_eV_per_atom": -2.276, "band_gap_with_spin_orbit_eV": 3.21, "least_direct_gap_with_spin_orbit_eV": 3.3, "dimensions_of_bonding": 3, "is_polar": false, "nearest_neighbours_Å": {"Ga–O": 1.79, "Al–O": 1.86, "Sb–O": 2.0}, "neighbours": {"Ga": "4 O (1 at 1.79, 1 at 1.83 and 2 at 1.87 Å) [GaO₄ tetrahedron, angles 104 to 116°]", "Al": "6 O (2 at 1.86, 2 at 1.92 and 2 at 1.95 Å) [AlO₆ octahedron, angles 81 to 98°]", "Sb": "4 O (2 at 2.00, 1 at 2.05 and 1 at 2.46 Å) [SbO₃ trigonal pyramid]", "O1": "2 Ga at 1.79 Å (180° apart)", "O2": "1 Ga at 1.83 Å and 2 Al at 1.86 Å", "O3": "2 Al at 1.95 Å and 2 Sb at 2.05 and 2.46 Å", "O4": "1 Ga at 1.87 Å, 1 Al at 1.92 Å and 1 Sb at 2.00 Å"}, "shortest_distances_of_other_pairs_Å": {"Al–Al": 2.78, "Al–Sb": 3.23, "Ga–Al": 3.28, "Ga–Sb": 3.43, "Ga–Ga": 3.58, "Sb–Sb": 3.92}, "lowest_mixture_of_other_formulas": [{"formula": "AlSbO3", "space_group": "R-3", "share_of_atoms": 0.667, "formation_energy_eV_per_atom": -2.375, "structure_is_from": "Alexandria"}, {"formula": "Ga2O3", "space_group": "C2/m", "share_of_atoms": 0.333, "formation_energy_eV_per_atom": -2.087, "structure_is_from": "the Materials Project"}], "energy_above_that_mixture_meV_per_atom": -2}, "notes_on_the_results": {"notes": ["Through its 4 O, Ga shares corners with 1 Ga (Ga–O–Ga 180°), 4 Al and 2 Sb. Through its 6 O, Al shares edges with 2 Al and 2 Sb, and corners with 4 Ga and 2 Sb. Through its 4 O, Sb shares edges with 2 Al, and corners with 2 Ga, 2 Al and 2 Sb (Sb–O–Sb 134°).", "The formation energy is relative to α-Ga, fcc Al, rhombohedral Sb and O₂ molecules.", "The relaxed crystal is itself among the listed phases, one built by analogy with a form of Bi₂Ga₂Al₂O₉.", "No moments survive from a start with parallel spins.", "The band gap is indirect, from Γ to the zone-boundary point k = (0, 0, 0.5). The least direct gap lies at the zone-boundary point k = (0, 0, 0.5). Here k is in the reciprocal axes of the conventional cell."]}, "run_times": {"relaxation_and_ground_state": ["The learned potential PET-MAD, first guess at the structure, which DFT may not use (30 atoms): 13 s on 4 vCPUs (AMD EPYC).", "r²SCAN single point, 2 runs (30 atoms): 16 s (16 k-points) and 33 s (24 k-points, spin-polarised) on 4 vCPUs (AMD EPYC).", "r²SCAN single point (30 atoms, 120 k-points): 12 s on 16 vCPUs (AMD EPYC).", "r²SCAN relaxation (30 atoms, 24 k-points, 4 steps): 13 s on 16 vCPUs (AMD EPYC).", "r²SCAN single point with band energies (30 atoms, 24 k-points, bands at 55 k-points): 14 s on 16 vCPUs (AMD EPYC).", "r²SCAN single point with band energies (30 atoms, 24 k-points, bands at 15 k-points): 19 s on 4 vCPUs (AMD EPYC).", "r²SCAN+SOC single point with band energies (30 atoms, 16 k-points, bands at 12 k-points): 27 s on 16 vCPUs (AMD EPYC).", "Together these used 23 vCPU-minutes."]}}